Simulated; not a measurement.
{"property": "core-level binding energies and their shifts (XPS)", "surface": "bare Rh(111)", "species": "CCTBA (dicobalt hexacarbonyl tert-butylacetylene), after a reaction on the surface. It is split into C10H10Co2O4 (bonded to the surface's Rh) and 2 × CO (bonded to the surface's Rh). Within the adsorbate 1 C–H and 2 Co–C bonds opened and 1 Co–H bond formed.", "structure_from": "r²SCAN+rVV10 in our DFT code relaxed it, after a search with a learned potential. That search was for the whole adsorbate and met this product on the way, so other products may lie lower, and the barrier to it wasn't calculated. In that functional it lies at -7.52 eV from the clean slab and the free adsorbate.", "series": ["Core levels of the products of the adsorption of CCTBA on the close-packed faces of bare metals, changing the metal"], "slab": "The slab was cut from the bulk crystal, with 4 atomic layers. The lowest 2 are held at the bulk's places. Here its cell has 64 Rh, 12 C, 2 Co, 6 O and 10 H in all, on 0.99 nm², which makes 1.01 of the added species per nm².", "definition": "A binding energy is the energy that takes one electron out of that atom's core shell, with the other electrons relaxed and the nuclei held, as in the main line of an X-ray photoelectron spectrum (XPS). It counts from the Fermi level. For a shift from a gas, the clean face's work function is added. A shift is this line less the other, so that a positive one is a higher binding energy. Its initial-state part is the change in the depth of the shell's Kohn–Sham level without a hole, and its final-state part is the rest, which is negative where the hole is better screened. Satellites, multiplets and vibrations are left out.", "method": "Plane-wave PAW DFT in VASP 6.6.1, in r²SCAN, RPBE and PBEsol, all on that one structure, with a cutoff of 450 eV, real-space projectors, Gaussian smearing of 0.15 eV, a Γ-centred 3×3 mesh, and the Coulomb kernel cut off across the vacuum. The PAW files are Rh, C, Co, O and H. Each energy is the difference of two self-consistent total energies, with and without the hole (ΔSCF). The hole is spherical and has no spin, and the rest of the core is frozen. The runs have no spin. The electron goes to the Fermi level. Our own classical correction, for a charge and its mirror image with the calculated dipole, takes out the repulsion of the hole's periodic images. Charges are Bader's, from critic2, and count the hole's own. They're only a rough guide to a shift, since a hole makes its atom's basin swell, and the border between two atoms of one element moves easily. So a species' gain of Bader electrons overstates what the hole draws from the slab, most of all where its atom is bonded to the surface. A bond here is a distance within about 0.4 Å of the sum of two covalent radii.", "scale": "The calculation gives only differences, so each functional is made to match one measured line of each element, which no shift depends on: Co 2p3/2 at 778.06 eV from the Fermi level in CoTe₂ (as given by Shelke et al., 2025); O 1s at 539.9 eV in H2O gas (as given by Ozaki et al., 2016); C 1s at 290.84 eV in CH4 gas (as given by Wang and Chong, 2025); Rh 3d5/2 at 307.2 eV from the Fermi level in rhodium (as given by the X-Ray Data Booklet).", "known_errors": "Our lab check was on faces of metals, clean and with atoms or small molecules. r²SCAN missed 19 measured shifts of the substrate's own top atoms by 0.07 eV on average, or 20% of their mean size (RPBE by 0.06 eV and PBEsol by 0.06 eV), and by 0.1 at most, and had the right sign in 15 of the 15 of 0.2 eV or more. It missed 34 binding energies by 0.20 eV on average, or 0.05% (RPBE by 0.26 eV and PBEsol by 0.27 eV), and by 0.7 at most. In a change of those from one species or surface to another it missed by 0.29 eV, or 23% of the changes' mean size. That met our own marks. It had no case like this one, with such a species on this sort of substrate, so these values' errors may be larger. A transition metal's own line in a compound is less sure: r²SCAN missed 6 measured shifts of Ti, Cr, Fe and Co between gases by 0.45 eV on average, or 18% (HSE06 by 0.30 eV). The scale of Co is set in a metallic crystal, and carries over to other materials less well. On such scales r²SCAN's binding energies of gases were off from measurements by -0.1 to +0.1 eV for Sn, -1.2 to -0.3 eV for Ti, -1.1 to -0.3 eV for Cr, +0.3 to +0.4 eV for Fe and +0.2 to +0.9 eV for Co (at most 0.3%), and no other element was tested. A distance between such a line and another element's has that error too, and shifts between like compounds should be surer. On the molecules by which we chose the PAW files, r²SCAN's shifts differed on average from those of all-electron PySCF, whose whole core relaxes, by 0.04 eV for Co (5%; 2 molecules; 0.17 eV in the final-state part alone), 0.03 eV for O (2%; 8 molecules; 0.05 eV in the final-state part alone) and 0.05 eV for C (1%; 10 molecules; 0.03 eV in the final-state part alone). No all-electron calculation has tested the frozen core of Rh. In tests on Al, Cu or Ru, a line moved by 0.02 eV on average and 0.07 at most with the holes twice as far apart, at the same coverage (6 holes, in PBEsol); by 0.01 eV on average and 0.02 at most with a finer k-mesh (6 holes, in PBEsol); by 0.04 eV on average and 0.14 at most with a cutoff of 600 eV and exact projectors (6 holes, in r²SCAN). At the top of a tall species the holes' distance moved one by 0.11 eV. No thicker slab of a metal was tested. No shift of a surface species from a free molecule was checked against measurements, and such a one also has the error of the face's vacuum level. The lines are for this coverage, and include the field of the species in the other cells. In three PBEsol tests outside metals, a quarter of the coverage moved a line by 0.14 to 0.37 eV, or 14 to 27% of the species' change to the vacuum level. A line also depends on its structure: bonds 0.02 Å shorter moved one molecule's Hf 4f by 0.22 eV.", "not_calculated": "The lines of 8 further sorts of atom in or beside the species.", "substrate": {"about": "Its own lines are of a hole in a supercell of 64 atoms of the bulk crystal, at the slab's calculated lattice. The scales' crystals have lattices of their own, so even a pure metal's line can differ a little from the one that sets its scale.", "binding_energy_eV": {"Rh 3d5/2": {"r²SCAN": 307.22, "RPBE": 307.22, "PBEsol": 307.22}}, "clean_face's_work_function_eV": {"r²SCAN": 5.14, "RPBE": 4.97, "PBEsol": 5.29}, "work_function_with_the_species_in_r²SCAN_eV": 5.54}, "lines": [{"line": "Co 2p3/2", "atom": "Co1", "which_is": "Co in C10H10Co2O4, bonded to 4 C, and to 3 Rh of the surface", "atoms_like_it_with_itself": 1, "bond_lengths_ang": {"C": [1.74, 1.85, 1.95, 2.24], "surface Rh": [2.48, 2.54, 2.71]}, "height_over_the_clean_face's_outermost_heavy_atom_ang": 2.1, "binding_energy_eV": {"r²SCAN": 778.79, "RPBE": 778.82, "PBEsol": 778.82}, "shifts": [{"from": "free CCTBA's Co bonded to 5 C and Co", "eV": {"r²SCAN": -2.95, "RPBE": -2.95, "PBEsol": -2.75}, "initial-state_part_in_r²SCAN_eV": -0.69, "final-state_part_in_r²SCAN_eV": -2.26}], "in_r²SCAN": {"bader_charge_without_and_with_the_hole_e": [0.52, 0.36], "species'_gain_of_bader_electrons_with_the_hole": 1.01, "correction_for_the_hole's_images_already_included_eV": 0.0}}, {"line": "O 1s", "atom": "O2", "which_is": "O in C10H10Co2O4, bonded to C, and to Rh of the surface", "atoms_like_it_with_itself": 1, "bond_lengths_ang": {"C": [1.22], "surface Rh": [2.22]}, "height_over_the_clean_face's_outermost_heavy_atom_ang": 2.2, "binding_energy_eV": {"r²SCAN": 530.85, "RPBE": 530.85, "PBEsol": 530.98}, "shifts": [{"from": "free CCTBA's O bonded to C", "eV": {"r²SCAN": -3.54, "RPBE": -3.49, "PBEsol": -3.27}, "initial-state_part_in_r²SCAN_eV": -0.51, "final-state_part_in_r²SCAN_eV": -3.03}], "in_r²SCAN": {"bader_charge_without_and_with_the_hole_e": [-1.1, -0.74], "species'_gain_of_bader_electrons_with_the_hole": 0.89, "correction_for_the_hole's_images_already_included_eV": 0.0}}, {"line": "C 1s", "atom": "C3", "which_is": "C in C10H10Co2O4, bonded to C and 2 Co, and to 3 Rh of the surface", "atoms_like_it_with_itself": 1, "bond_lengths_ang": {"C": [1.38], "Co": [2.09, 2.24], "surface Rh": [1.96, 2.12, 2.16]}, "height_over_the_clean_face's_outermost_heavy_atom_ang": 1.4, "binding_energy_eV": {"r²SCAN": 283.98, "RPBE": 284.08, "PBEsol": 284.28}, "shifts": [{"from": "free CCTBA's C bonded to H, C and 2 Co", "eV": {"r²SCAN": -1.07, "RPBE": -1.04, "PBEsol": -0.8}, "initial-state_part_in_r²SCAN_eV": 1.34, "final-state_part_in_r²SCAN_eV": -2.41}], "in_r²SCAN": {"bader_charge_without_and_with_the_hole_e": [-0.49, -1.12], "species'_gain_of_bader_electrons_with_the_hole": 1.17, "correction_for_the_hole's_images_already_included_eV": 0.0}}, {"line": "Co 2p3/2", "atom": "Co4", "which_is": "Co in C10H10Co2O4, bonded to 4 C and H, and to 2 Rh of the surface", "atoms_like_it_with_itself": 1, "bond_lengths_ang": {"C": [1.73, 1.83, 1.97, 2.09], "H": [1.76], "surface Rh": [2.56, 2.61]}, "height_over_the_clean_face's_outermost_heavy_atom_ang": 2.2, "binding_energy_eV": {"r²SCAN": 778.89, "RPBE": 778.93, "PBEsol": 778.93}, "shifts": [{"from": "free CCTBA's Co bonded to 5 C and Co", "eV": {"r²SCAN": -2.85, "RPBE": -2.84, "PBEsol": -2.65}, "initial-state_part_in_r²SCAN_eV": -0.62, "final-state_part_in_r²SCAN_eV": -2.23}], "in_r²SCAN": {"bader_charge_without_and_with_the_hole_e": [0.55, 0.4], "species'_gain_of_bader_electrons_with_the_hole": 0.98, "correction_for_the_hole's_images_already_included_eV": 0.0}}, {"line": "C 1s", "atom": "C5", "which_is": "C in CO, bonded to O, and to 3 Rh of the surface", "atoms_like_it_with_itself": 2, "bond_lengths_ang": {"O": [1.18], "surface Rh": [2.03, 2.07, 2.12]}, "height_over_the_clean_face's_outermost_heavy_atom_ang": 1.5, "binding_energy_eV": {"r²SCAN": 285.23, "RPBE": 285.2, "PBEsol": 285.4}, "shifts": [{"from": "free CCTBA's C bonded to O and Co (the mean of 6 such atoms, at 293.23 eV in r²SCAN, which lie from 293.15 to 293.38)", "eV": {"r²SCAN": -2.86, "RPBE": -2.73, "PBEsol": -2.55}, "initial-state_part_in_r²SCAN_eV": -0.1, "final-state_part_in_r²SCAN_eV": -2.76}], "in_r²SCAN": {"bader_charge_without_and_with_the_hole_e": [0.8, 0.09], "species'_gain_of_bader_electrons_with_the_hole": 1.18, "correction_for_the_hole's_images_already_included_eV": 0.0}}, {"line": "C 1s", "atom": "C6", "which_is": "C in C10H10Co2O4, bonded to O and Co, and to 3 Rh of the surface", "atoms_like_it_with_itself": 1, "bond_lengths_ang": {"O": [1.22], "Co": [1.83], "surface Rh": [2.15, 2.22, 2.33]}, "height_over_the_clean_face's_outermost_heavy_atom_ang": 1.7, "binding_energy_eV": {"r²SCAN": 285.46, "RPBE": 285.46, "PBEsol": 285.67}, "shifts": [{"from": "free CCTBA's C bonded to O and Co (the mean of 6 such atoms, at 293.23 eV in r²SCAN, which lie from 293.15 to 293.38)", "eV": {"r²SCAN": -2.63, "RPBE": -2.47, "PBEsol": -2.29}, "initial-state_part_in_r²SCAN_eV": 0.34, "final-state_part_in_r²SCAN_eV": -2.97}], "in_r²SCAN": {"bader_charge_without_and_with_the_hole_e": [0.66, -0.07], "species'_gain_of_bader_electrons_with_the_hole": 1.1, "correction_for_the_hole's_images_already_included_eV": 0.0}}, {"line": "C 1s", "atom": "C7", "which_is": "C in C10H10Co2O4, bonded to O and Co, and to Rh of the surface", "atoms_like_it_with_itself": 1, "bond_lengths_ang": {"O": [1.17], "Co": [1.85], "surface Rh": [2.01]}, "height_over_the_clean_face's_outermost_heavy_atom_ang": 2.1, "binding_energy_eV": {"r²SCAN": 285.42, "RPBE": 285.33, "PBEsol": 285.53}, "shifts": [{"from": "free CCTBA's C bonded to O and Co (the mean of 6 such atoms, at 293.23 eV in r²SCAN, which lie from 293.15 to 293.38)", "eV": {"r²SCAN": -2.67, "RPBE": -2.59, "PBEsol": -2.42}, "initial-state_part_in_r²SCAN_eV": -0.06, "final-state_part_in_r²SCAN_eV": -2.61}], "in_r²SCAN": {"bader_charge_without_and_with_the_hole_e": [0.86, 0.19], "species'_gain_of_bader_electrons_with_the_hole": 1.04, "correction_for_the_hole's_images_already_included_eV": 0.0}}, {"line": "O 1s", "atom": "O8", "which_is": "O in CO, bonded to C", "atoms_like_it_with_itself": 2, "bond_lengths_ang": {"C": [1.18]}, "height_over_the_clean_face's_outermost_heavy_atom_ang": 2.6, "binding_energy_eV": {"r²SCAN": 530.29, "RPBE": 530.31, "PBEsol": 530.41}, "shifts": [{"from": "free CCTBA's O bonded to C", "eV": {"r²SCAN": -4.1, "RPBE": -4.04, "PBEsol": -3.84}, "initial-state_part_in_r²SCAN_eV": -1.16, "final-state_part_in_r²SCAN_eV": -2.94}], "in_r²SCAN": {"bader_charge_without_and_with_the_hole_e": [-1.09, -0.72], "species'_gain_of_bader_electrons_with_the_hole": 0.95, "correction_for_the_hole's_images_already_included_eV": 0.0}}, {"line": "Rh 3d5/2", "atom": "Rh9", "which_is": "surface Rh bonded to 9 Rh, and to C and 2 Co of the species", "atoms_like_it_with_itself": 1, "bond_lengths_ang": {"Rh": "2.62 to 2.78", "species C": [2.12], "species Co": [2.48, 2.61]}, "height_over_the_clean_face's_outermost_heavy_atom_ang": 0.0, "binding_energy_eV": {"r²SCAN": 307.29, "RPBE": 307.28, "PBEsol": 307.25}, "shifts": [{"from": "the substrate's own line", "eV": {"r²SCAN": 0.07, "RPBE": 0.06, "PBEsol": 0.03}, "initial-state_part_in_r²SCAN_eV": -0.07, "final-state_part_in_r²SCAN_eV": 0.14}], "in_r²SCAN": {"bader_charge_without_and_with_the_hole_e": [-0.05, -0.16], "correction_for_the_hole's_images_already_included_eV": 0.0}}, {"line": "Rh 3d5/2", "atom": "Rh10", "which_is": "surface Rh bonded to H and 9 Rh, and to C and Co of the species", "atoms_like_it_with_itself": 1, "bond_lengths_ang": {"H": [1.81], "Rh": "2.63 to 2.78", "species C": [2.22], "species Co": [2.56]}, "height_over_the_clean_face's_outermost_heavy_atom_ang": 0.1, "binding_energy_eV": {"r²SCAN": 307.08, "RPBE": 307.07, "PBEsol": 307.05}, "shifts": [{"from": "the substrate's own line", "eV": {"r²SCAN": -0.14, "RPBE": -0.15, "PBEsol": -0.17}, "initial-state_part_in_r²SCAN_eV": -0.31, "final-state_part_in_r²SCAN_eV": 0.17}], "in_r²SCAN": {"bader_charge_without_and_with_the_hole_e": [0.03, -0.09], "correction_for_the_hole's_images_already_included_eV": 0.0}}, {"line": "Rh 3d5/2", "atom": "Rh11", "which_is": "surface Rh bonded to 9 Rh, and to C and Co of the species", "atoms_like_it_with_itself": 2, "bond_lengths_ang": {"Rh": "2.63 to 2.80", "species C": [2.07], "species Co": [2.71]}, "height_over_the_clean_face's_outermost_heavy_atom_ang": 0.2, "binding_energy_eV": {"r²SCAN": 306.94, "RPBE": 306.94, "PBEsol": 306.93}, "shifts": [{"from": "the substrate's own line", "eV": {"r²SCAN": -0.28, "RPBE": -0.28, "PBEsol": -0.29}, "initial-state_part_in_r²SCAN_eV": -0.45, "final-state_part_in_r²SCAN_eV": 0.17}], "in_r²SCAN": {"bader_charge_without_and_with_the_hole_e": [0.01, -0.1], "range_of_the_like_atoms'_initial-state_shifts_from_this_one_eV": [0.0, 0.22], "correction_for_the_hole's_images_already_included_eV": 0.0}}, {"line": "Rh 3d5/2", "atom": "Rh12", "which_is": "surface Rh bonded to 9 Rh, and to 2 C of the species", "atoms_like_it_with_itself": 2, "bond_lengths_ang": {"Rh": "2.66 to 2.78", "species C": [2.12, 2.12]}, "height_over_the_clean_face's_outermost_heavy_atom_ang": 0.2, "binding_energy_eV": {"r²SCAN": 307.0, "RPBE": 307.01, "PBEsol": 306.99}, "shifts": [{"from": "the substrate's own line", "eV": {"r²SCAN": -0.22, "RPBE": -0.21, "PBEsol": -0.22}, "initial-state_part_in_r²SCAN_eV": -0.45, "final-state_part_in_r²SCAN_eV": 0.23}], "in_r²SCAN": {"bader_charge_without_and_with_the_hole_e": [0.12, -0.01], "range_of_the_like_atoms'_initial-state_shifts_from_this_one_eV": [0.0, 0.1], "correction_for_the_hole's_images_already_included_eV": 0.0}}], "agreement_of_the_functionals": {"shifts_whose_sign_they_agree_on": 11, "shifts_whose_sign_they_disagree_on": 0, "other_shifts_within_0.1_eV_of_zero_in_one_or_more": 1, "their_mean_span": "0.18 eV, or 9% of the shifts' mean size"}, "clean_face's_top_atoms'_binding_energies_in_r²SCAN_eV": ["Rh bonded to 9 Rh, 0.0 Å deep: 306.79", "Rh bonded to 12 Rh, 2.2 Å deep: 307.41"], "structure": {"about": "In Å, with z along the outward normal. The atoms with lines are numbered, and the rest of the species and the slab's nearest atoms follow.", "cell_ang": [[10.714, 0.0, 0.0], [-5.357, 9.279, 0.0], [0.0, 0.0, 23.0]], "atoms": ["Co1 0.00 0.00 0.00", "O2 4.56 2.96 0.05", "C3 2.13 -0.17 -0.70", "Co4 1.93 1.77 0.04", "C5 -3.14 1.49 -0.66", "C6 3.59 2.40 -0.43", "C7 -0.67 -1.72 0.02", "O8 -3.29 1.46 0.51", "Rh9 0.93 0.80 -2.16", "Rh10 2.31 3.20 -2.05", "Rh11 -1.70 0.78 -1.96", "Rh12 -3.04 3.14 -1.98", "C 3.95 -0.26 1.92", "C 2.51 -0.79 1.81", "C 2.57 -2.30 1.50", "C 1.77 -0.58 3.13", "C 1.84 -0.10 0.65", "C 1.80 2.55 1.58", "O 1.71 3.09 2.59", "C -1.63 4.01 -0.65", "O -1.61 4.06 0.53", "O -1.08 -2.57 0.72", "C -0.71 0.52 1.50", "O -1.16 0.88 2.48", "H 4.48 -0.82 2.70", "H 3.97 0.80 2.19", "H 4.49 -0.38 0.98", "H 3.15 -2.48 0.60", "H 3.05 -2.83 2.33", "H 1.57 -2.72 1.36", "H 1.65 0.48 3.36", "H 0.78 -1.04 3.10", "H 2.33 -1.04 3.94", "H 1.04 3.06 -0.77", "Rh -0.34 3.15 -2.00", "Rh 2.33 -1.53 -2.09", "Rh -0.40 -1.55 -1.97", "Rh -4.41 0.77 -2.08", "Rh -1.71 5.49 -2.06", "Rh 3.61 0.83 -1.89", "Rh 5.01 3.17 -2.11", "Rh -0.39 1.58 -4.28", "Rh 0.97 -0.74 -4.30", "Rh 3.64 5.47 -2.15", "Rh 0.98 5.49 -2.15", "Rh 2.31 1.59 -4.29", "Rh 3.65 3.90 -4.28", "Rh -4.39 5.46 -2.15", "Rh -3.07 -1.53 -2.15", "Rh 0.96 3.90 -4.28", "Rh -1.70 -0.72 -4.27", "Rh -4.39 3.89 -4.26", "Rh -1.70 3.89 -4.27", "Rh -3.05 1.59 -4.28", "Rh -5.70 -1.51 -2.13"]}, "run_times": ["the ground state of a slab in VASP, in PBEsol and then RPBE and then r²SCAN (94 atoms): 2,398 s on 16 vCPUs (AMD EPYC).", "a core hole of a slab in VASP, in PBEsol and then RPBE and then r²SCAN, 12 runs (94 atoms): 1,658 to 3,950 s each on 16 vCPUs (AMD EPYC, Intel Xeon)."]}